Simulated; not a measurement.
{"formula": "CaPtGeSi2", "space_group": "I4mm", "property": "electric field gradients and quadrupole couplings", "method": {"name": "r²SCAN", "program": "dft", "known_error": "These runs use's own PAW data, which differ from the ground state's."}, "notes": ["The gradients are for atoms at rest. Vzz is the tensor's principal value of largest size. A coupling is the size of eQVzz/h, for the isotope's tabulated quadrupole moment Q (Stone, IAEA, INDC(NDS)-0833, 2021).", "Spin–orbit coupling is left out, which can move the gradients at and beside Pt. In our tests it moved some heavy elements' by next to nothing, and Bi's in Bi₂Se₃ by over half.", "We haven't compared a gradient at Pt with measurement, so the known error doesn't cover it."], "caution": "Some of these results are doubtful; see the notes after them.", "structure": {"cell": {"a": 4.285, "c": 9.996}, "sites": [["Ca", "2a", 0, 0, 0], ["Pt", "2a", 0, 0, 0.3488], ["Ge", "2a", 0, 0, 0.5962], ["Si", "4b", 0, 0.5, 0.2416]], "relaxed_in": "r²SCAN", "starting_structure": "a calculated one from the Open Quantum Materials Database"}, "values": {"sites": {"Ca": {"Vzz_1e21_V_per_m2": 0.75, "asymmetry": 0.0, "isotope": "43Ca", "quadrupole_coupling_size_MHz": 0.737, "highest_NQR_line_MHz": 0.158}, "Pt": {"Vzz_1e21_V_per_m2": -4.58, "asymmetry": 0.0, "Vzz_axis": "along c (towards a neighbouring Ge)"}, "Ge": {"Vzz_1e21_V_per_m2": -8.3, "asymmetry": 0.0, "isotope": "73Ge", "quadrupole_coupling_size_MHz": 39.3, "highest_NQR_line_MHz": 6.55}, "Si": {"Vzz_1e21_V_per_m2": 5.21, "asymmetry": 0.13}}}, "ground_state": {"method": "r²SCAN", "program": "dft", "energy_above_hull_meV_per_atom": 56, "magnetic_order": "none"}, "notes_on_the_results": {"notes": ["By Löwdin's projections in the DFT code, Pt's d orbitals hold 8.94 electrons, and dxy + dx²−y² − (dxz + dyz)/2 − dz² is −0.08, with z along the axis of Vzz. These counts move charge from anions to cations, so they compare only between sites with like neighbours, and to about 0.03 electron. A positive imbalance makes Vzz more positive, but uneven p orbitals, which aren't counted, often outweigh it.", "The gradient at Pt is what is left of large parts that cancel.", "At Ca, Ge and Si, a coarser mesh of k-points may change the gradient by up to a quarter, or by 0.04 × 10²¹ V/m² where it is small."]}, "run_times": {"this_property": ["r²SCAN single point with electric field gradients (5 atoms, 4,500 k-points): 1.9 min on 4 vCPUs (Intel Xeon).", "r²SCAN single point with electric field gradients on a coarser k-mesh as a check (5 atoms, 2,025 k-points): 34 s on 4 vCPUs (Intel Xeon).", "r²SCAN single point (5 atoms, 972 k-points): 12 s on 4 vCPUs (AMD EPYC).", "Together these used 11 vCPU-minutes."]}}